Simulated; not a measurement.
{"formula": "Co2ZnGe", "space_group": "Fm-3m", "property": "surface energy and work function", "of": {"face": "(1 1 1)", "terminations": ["Co, with Ge at 0.82 Å beneath it as cut", "Zn, with Co at 0.82 Å beneath it as cut"]}, "method": {"name": "r²SCAN on a slab", "program": "dft", "known_error": "In our r²SCAN tests on four faces of Fe and Ni, work functions were 0.25 to 1.0 eV too low, and Fe's mean surface energy matched measurement; other magnets' are untested."}, "notes": ["Those differ slightly, which adds to the error of any difference between the runs, and can by itself fail a check.", "The surface stress is rough: in our test on one face of a metal, it went from 0.8 to 1.9 N/m with the mesh and the thickness.", "The moments are sizes, for each element's outermost atoms, however deep those lie. Each is within a sphere whose radius is about 0.4 of its atom's shortest bond, so a change in that bond at the face changes the value by that alone.", "The slab's two sides differ, so its energy and stress are their means, and any pair of numbers is in the order of the terminations.", "The slab is bare and stoichiometric. A learned potential (PET-OMat) chose its cut and starting positions, from which r²SCAN relaxed it, with its middle held. A reconstruction may have been missed, and no other thickness was tried.", "The remaining notes are on the crystal's structure and ground state.", "r²SCAN puts the magnetic metals Cr, Fe and Co too low in energy beside many of their compounds, so one that has been made can seem unstable, most of all where that element is among its competing phases.", "r²SCAN can give a metal moments that are too large, or that the real one lacks, and can choose the wrong order."], "caution": "Some of these results are doubtful; see the notes after them.", "values": {"mean_surface_energy_J_per_m2": 1.89, "work_function_eV": [3.87, 4.38], "mean_tensile_surface_stress_averaged_over_directions_N_per_m": 1.8, "outer_atoms_move_out_from_slab_middle_A": [{"Co": -0.14}, {"Zn": 0.05}], "moment_within_spheres_of_topmost_atoms_μB": [{"Co": 1.77}, {"Co": 0.66}], "their_moment_within_spheres_in_the_crystal_μB": [{"Co": 0.76}, {"Co": 0.76}]}, "structure": {"cell": {"a": 5.691}, "sites": [["Co", "8c", 0.25, 0.25, 0.25], ["Zn", "4a", 0, 0, 0], ["Ge", "4b", 0.5, 0.5, 0.5]], "relaxed_in": "r²SCAN", "starting_structure": "a calculated one from the Materials Project", "slab": {"atoms": 32, "thickness_A": 13.1, "surface_cell": {"a": 4.06, "b": 6.9, "gamma": 90.0}}}, "ground_state": {"method": "r²SCAN", "program": "dft", "energy_above_hull_meV_per_atom": 50, "magnetic_order": "antiferromagnetic"}, "notes_on_the_results": {"notes": ["The slab was started in the crystal's magnetic order, and no other was tried, but the spins of some Co atoms near a face turned over.", "The cut breaks 28.5 Co–Zn (2.46 Å), 21.4 Co–Co (2.79 to 2.87 Å), 21.4 Zn–Ge (2.79 to 2.87 Å) and 14.3 Co–Ge (2.46 Å) bonds per nm², for the two new faces together.", "Another cut of this face gives 1.68 J/m², as the mean of its two sides.", "Another cut of this face gives 1.9 J/m².", "The remaining notes are on the crystal's structure and ground state.", "In its magnetic order, a distortion strains the crystal by up to 2.1%, which is averaged out in the structure that is given."]}, "run_times": {"this_property": ["The learned potential PET-OMat, first guess at the structure, which DFT may not use (8 atoms): 8 s on 4 vCPUs (Intel Xeon).", "The learned potential PET-OMat, screening and relaxations of candidate slabs, 3 runs (at most 96 atoms): from 37 s (1 face) to 86 s (7 faces) on 16 vCPUs (AMD EPYC), summing to 2.9 min.", "r²SCAN relaxation in a fixed cell (24 atoms, 63 k-points, spin-polarised, cell with vacuum, 7 steps): 7.6 min on 16 vCPUs (AMD EPYC).", "r²SCAN relaxation in a fixed cell, 2 runs (32 atoms, 54 k-points, spin-polarised, cell with vacuum): 41 min (5 steps) and 95 min (8 steps) on 32 vCPUs (AMD EPYC).", "r²SCAN single point (24 atoms, 140 k-points, spin-polarised, cell with vacuum): 4.5 min on 16 vCPUs (AMD EPYC).", "r²SCAN single point, 8 runs (spin-polarised): from 20 s (8 atoms, 2,240 k-points) to 7.2 min (64 atoms, 56 k-points, cell with vacuum) on 16 vCPUs (AMD EPYC), summing to 23 min.", "r²SCAN relaxation in a fixed cell, with its SCF unconverged, 2 runs (32 atoms, 54 k-points, spin-polarised, cell with vacuum): 14 to 18 min each on 16 vCPUs (AMD EPYC).", "r²SCAN relaxation in a fixed cell, 2 runs (spin-polarised, cell with vacuum): 2.1 min (32 atoms, 49 k-points, 6 steps) and 5.0 min (64 atoms, 27 k-points, 5 steps) on 16 vCPUs (AMD EPYC).", "Together these used 93 vCPU-hours.", "These runs were for 5 cuts of its faces together."]}}